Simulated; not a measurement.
{"title": "On fluorinated anatase TiO₂(101), with 10.3 F per nm², TiCl₄ hands one Cl to one Ti atom, and leaves with one of the surface's halogen atoms", "sort": "barrier of a ligand exchange", "process": "A model of a step in thermal atomic layer etching. Materials and reagents are varied systematically, so this pair needn't be a known or workable etch.", "equation": "F* + TiCl₄ → Cl* + TiFCl₃", "notation": "A star marks what is bound to the surface. Each gas is the one written molecule, though some would condense or form dimers, as those of Al and Ga do strongly.", "surface": "fluorinated anatase TiO₂(101), with 10.3 F per nm². The reacting atom is one of the top Ti atoms, chosen for its bonds to F. It starts with 4 O and 2 F as neighbours, of which 1 F is terminal. Only paths that hand the ligand to that atom were searched.", "series": [{"series": "On fluorides and fluorinated surfaces, TiCl₄ hands one Cl to a metal atom, and leaves with one of the surface's halogen atoms", "what_changes": "the surface", "here": "fluorinated anatase TiO₂(101), with 10.3 F per nm²"}, {"series": "On fluorinated anatase TiO₂(101), with 10.3 F per nm², a reagent hands one Cl to one Ti atom, and leaves with one of the surface's halogen atoms", "what_changes": "the reagent", "here": "TiCl₄"}, {"series": "On fluorinated anatase TiO₂(101), with 10.3 F per nm², MCl₄ hands one Cl to one Ti atom, and leaves with one of the surface's halogen atoms", "what_changes": "the central atom M", "here": "Ti"}, {"series": "On fluorinated anatase TiO₂(101), with 10.3 F per nm², TiCl₄ hands one Cl after another to one Ti atom", "what_changes": "the number that the atom has already", "here": 0}, {"series": "On fluorinated anatase TiO₂(101), with 10.3 F per nm², TiL₄ hands one L to one Ti atom, and leaves with one of the surface's halogen atoms", "what_changes": "the ligand L", "here": "Cl"}], "method": {"slab": "The slab was cut from the bulk crystal, with 4 corrugated layers, of which the lowest is held. Some of the top layer's O were each exchanged for two F, at places that were sought with the learned potential PET-MAD and ranked in r²SCAN+rVV10. Its back has the same ending, which is held too. For this record DFT relaxed all but the 42 held atoms of the slab's 156 (Ti₄₈O₈₄F₂₄), in a periodic cell of 11.33 by 10.25 Å at 90° (1.16 nm²) that is 32.5 Å high.", "dft": "Plane-wave PAW DFT, with a cutoff of 570 eV (around which the plane waves fade out), a 2×2 mesh of k-points shifted from Γ by 0.5 and 0.5 of a step, Gaussian smearing of 0.02 eV and a dipole correction. Each gas is one molecule in a box, at the same cutoff. Structures were converged on r²SCAN+rVV10's own forces, to 0.03 eV/Å unless a doubt says otherwise, by our optimiser, in which a learned potential only chooses the next point. Each energy is then a single point with a search for lower electronic states, magnetic ones included. The values in HSE06-D3(BJ), rev-vdW-DF2, RPBE and ωB97M-V are such single points on r²SCAN+rVV10's structures, and not those methods' own minima or saddles. RPBE has no dispersion term, so can put a state that dispersion binds, as it does a large adsorbed molecule, far too high.", "search": "Paths were searched with the potential PET-MAD (PET-MAD-S 1.6, learned from r²SCAN without spin), with D3(BJ) added. From 60 choices of reacting atoms it relaxed 206 poses with the bonds half made, tried to climb from 32 of them to saddles, and drove the bonds from 20 other starts, and found 26 paths, repeats included. The choices were of these sorts: Ti goes to a terminal F of the same Ti atom; Ti goes to a bridging F of the same Ti atom; Ti goes to a terminal F that isn't bonded to that Ti atom; Ti goes to a bridging F that isn't bonded to that Ti atom. 4 of the lowest paths were then tried in DFT. The record gives one that runs downhill from the gas if there is one, and otherwise the lowest, preferring those without side reactions. Each saddle has a negative curvature in DFT, and was followed down on both sides. A lower path, or another reaction altogether, may exist. Any barrier between the gas and the path's start wasn't searched for in DFT. Where a path's products lie above its saddle, it was ranked mostly by their energy in the potential. The potential also searched for deeper bound states, from about 30 starts in which the ligand had already passed. By the potential, none was deep enough for its rise to the products to exceed the path's largest.", "zero_point_terms": "They are harmonic, from the vibrations of 12 atoms at and around the reacting bonds, with all the others held.", "warnings": "The optimiser's points go through the program's interface for dynamics, which can warn of a trajectory's energy whenever the search jumps to an unrelated structure. A real change of electronic state at a given structure shows against its single point, and is then listed as a doubt."}, "known_errors": ["This sort missed our check against the temperatures at which chlorosilanes begin to exchange Cl for F on fluoride powders, which tests only an order. Over 14 cases, the path's highest point over the free reagent in r²SCAN+rVV10 put 16 of 22 like pairs (73%) in the measured order, where the mark was 75% and chance gives 50%. No other reagent or sort of surface was tested. Si(CH₃)₄, which doesn't react, lay above SiCl₄ on 5 of the 5 fluorides that have both values, where the mark was 5 of 6. No single step's measured barrier was found.", "A search with twice the effort and another seed led DFT to a highest saddle or a product over 0.1 eV lower in 8 of 28 repeated cases (by up to 1.19 eV), and to another sort of outcome in 3. On bare oxides alone, it found a lower one in 4 of 7. A finer k-mesh changed 14 cases' energies by 0.003 eV on average (0.4% of their mean size), and by at most 0.01.", "Molecules and crystals passed our check of the changes between like cases, against measured or tabulated enthalpies, which include the vibrations that these energies lack. r²SCAN+rVV10's mean errors, with their shares of the enthalpies' mean size, were 0.17 eV (5%) for 19 sublimations of halides, 0.10 eV (9%) for 13 gaseous dimers and adducts, 0.31 eV (33%) for 9 gas reactions that each exchange two to four F for Cl (half of it from InF₃ alone) and 0.33 eV (35%) for 4 reactions that form gaseous acetylacetonates. In the first two groups its values mostly lie above the enthalpies. On r²SCAN+rVV10's structures the four shares were 4, 8, 50 and 52% in HSE06-D3(BJ); 11, 10, 39 and 46% in rev-vdW-DF2; 43, 42, 41 and 53% in RPBE; 4, 5, 35 and 24% in ωB97M-V.", "Energies are electronic ones, extrapolated to no smearing, with no zero-point, thermal or entropy terms and no spin–orbit coupling. They hold for this slab and coverage, and the slab's size wasn't varied for this case."], "reacting_bonds": {"site_and_mechanism": "Ti goes to a terminal F of the same Ti atom", "bonds_to_form": ["Cl161–Ti144", "Ti157–F156"], "bonds_to_break": ["Ti157–Cl161"], "bonds_free_to_break_or_stay": ["F156–Ti144"]}, "outcome": "One saddle was found on the path.", "values": [{"quantity": "barrier", "definition": "The energy of the saddle less that of the adsorbed complex. The path itself starts 0.04 eV above the latter, and no barrier between those two was calculated.", "eV": {"r²SCAN+rVV10": 0.76, "HSE06-D3(BJ)": 0.82, "rev-vdW-DF2": 0.81, "RPBE": 1.22, "ωB97M-V": 0.85}, "agreement": "The slab's 4 methods with dispersion span 0.09 eV, or 12% of r²SCAN+rVV10's value.", "zero_point_term_to_add_eV": {"r²SCAN+rVV10": -0.01}}, {"quantity": "saddle's energy from the gas", "definition": "The energy of the saddle less that of the reactants apart. It's negative where the saddle lies below the gas's level.", "eV": {"r²SCAN+rVV10": 0.37, "HSE06-D3(BJ)": 0.27, "rev-vdW-DF2": 0.52, "RPBE": 1.49, "ωB97M-V": 0.45}, "agreement": "The slab's 4 methods with dispersion agree on the sign, and span 0.25 eV, or 68% of r²SCAN+rVV10's value. RPBE, without dispersion, has the same sign as r²SCAN+rVV10.", "zero_point_term_to_add_eV": {"r²SCAN+rVV10": 0.01}}, {"quantity": "reverse barrier", "definition": "The energy of the saddle less that of the path's end.", "eV": {"r²SCAN+rVV10": 0.8, "HSE06-D3(BJ)": 0.84, "rev-vdW-DF2": 0.81, "RPBE": 1.08, "ωB97M-V": 0.85}, "agreement": "The slab's 4 methods with dispersion span 0.05 eV, or 6% of r²SCAN+rVV10's value.", "zero_point_term_to_add_eV": {"r²SCAN+rVV10": 0.0}}, {"quantity": "largest rise", "definition": "Each method's own largest rise from one state to a later one, between the reactants and the products, among the states that it calculated. In r²SCAN+rVV10 it's from the adsorbed complex to the saddle.", "eV": {"r²SCAN+rVV10": 0.76, "HSE06-D3(BJ)": 0.82, "rev-vdW-DF2": 0.81, "RPBE": 1.49, "ωB97M-V": 0.85}, "agreement": "The slab's 4 methods with dispersion span 0.09 eV, or 12% of r²SCAN+rVV10's value.", "zero_point_term_to_add_eV": {"r²SCAN+rVV10": -0.01}}, {"quantity": "adsorption energy", "definition": "The energy of the adsorbed complex less that of the reactants apart. It's negative where the gas binds, before it reacts. Only places near the reacting sites were searched.", "eV": {"r²SCAN+rVV10": -0.39, "HSE06-D3(BJ)": -0.55, "rev-vdW-DF2": -0.29, "RPBE": 0.26, "ωB97M-V": -0.4}, "agreement": "The slab's 4 methods with dispersion agree on the sign, and span 0.26 eV, or 67% of r²SCAN+rVV10's value. RPBE, without dispersion, has the opposite sign to r²SCAN+rVV10.", "zero_point_term_to_add_eV": {"r²SCAN+rVV10": 0.01}}, {"quantity": "reaction energy", "definition": "The energy of the products apart less that of the reactants apart. It's negative where the step releases energy. The surface after was relaxed from this path's end, and may not be in its lowest form.", "eV": {"r²SCAN+rVV10": 0.0, "HSE06-D3(BJ)": -0.05, "rev-vdW-DF2": -0.02, "RPBE": 0.06, "ωB97M-V": 0.0}, "agreement": "The slab's 4 methods with dispersion span 0.05 eV.", "zero_point_term_to_add_eV": {"r²SCAN+rVV10": 0.0}}, {"quantity": "reaction energy before anything leaves", "definition": "The energy of the path's end less that of the reactants apart.", "eV": {"r²SCAN+rVV10": -0.43, "HSE06-D3(BJ)": -0.56, "rev-vdW-DF2": -0.29, "RPBE": 0.4, "ωB97M-V": -0.4}, "agreement": "The slab's 4 methods with dispersion agree on the sign, and span 0.27 eV, or 63% of r²SCAN+rVV10's value. RPBE, without dispersion, has the opposite sign to r²SCAN+rVV10.", "zero_point_term_to_add_eV": {"r²SCAN+rVV10": 0.01}}, {"quantity": "desorption energy of what leaves", "definition": "The energy of the products apart less that of the path's end. It includes the surface's relaxation afterwards, and no barrier to it was searched for.", "eV": {"r²SCAN+rVV10": 0.42, "HSE06-D3(BJ)": 0.51, "rev-vdW-DF2": 0.27, "RPBE": -0.34, "ωB97M-V": 0.41}, "agreement": "The slab's 4 methods with dispersion agree on the sign, and span 0.24 eV, or 57% of r²SCAN+rVV10's value. RPBE, without dispersion, has the opposite sign to r²SCAN+rVV10.", "zero_point_term_to_add_eV": {"r²SCAN+rVV10": -0.01}}], "rate_constants": {"about": "log₁₀ of rates in s⁻¹ over one saddle at one site, by harmonic transition-state theory. Each takes its method's energies, and r²SCAN+rVV10's quantum vibrations of the atoms that the zero-point terms cover, with those under 50 cm⁻¹ raised to that. The spread is that of the methods with dispersion. It isn't the whole error, since tunnelling, other paths, anharmonic motion and the other atoms' entropy are left out. None is given where a barrier is too low for the theory, or from a molecule that the method binds by under 3kT. They haven't been checked against measurements, and aren't rates of growth or etching.", "tables": [{"of": "From the gas over the saddle. It's for a free site and an ideal gas at 1 Torr, and holds while adsorbed molecules mostly desorb again. None is given where they would mostly fill the site.", "rates": [{"celsius": 150, "log10_per_second": {"r²SCAN+rVV10": -4.4, "HSE06-D3(BJ)": -3.3, "rev-vdW-DF2": -6.2, "RPBE": -17.7, "ωB97M-V": -5.4}, "spread_in_decades": 2.9}, {"celsius": 250, "log10_per_second": {"r²SCAN+rVV10": -3.4, "HSE06-D3(BJ)": -2.5, "rev-vdW-DF2": -4.9, "RPBE": -14.2, "ωB97M-V": -4.2}, "spread_in_decades": 2.4}, {"celsius": 350, "log10_per_second": {"r²SCAN+rVV10": -2.7, "HSE06-D3(BJ)": -1.9, "rev-vdW-DF2": -3.9, "RPBE": -11.7, "ωB97M-V": -3.3}, "spread_in_decades": 2.0}]}, {"of": "From the adsorbed complex over the saddle. The molecule can desorb instead, so this doesn't rank gases by how readily they react.", "rates": [{"celsius": 150, "log10_per_second": {"r²SCAN+rVV10": 2.7, "HSE06-D3(BJ)": 1.9, "rev-vdW-DF2": 2.0, "RPBE": null, "ωB97M-V": 1.6}, "spread_in_decades": 1.1}, {"celsius": 250, "log10_per_second": {"r²SCAN+rVV10": 4.4, "HSE06-D3(BJ)": 3.8, "rev-vdW-DF2": 3.9, "RPBE": null, "ωB97M-V": 3.5}, "spread_in_decades": 0.9}, {"celsius": 350, "log10_per_second": {"r²SCAN+rVV10": 5.5, "HSE06-D3(BJ)": 5.1, "rev-vdW-DF2": 5.1, "RPBE": null, "ωB97M-V": 4.8}, "spread_in_decades": 0.7}]}, {"of": "Backwards from the path's end over the saddle. The molecule can desorb instead, so this doesn't rank gases by how readily they react.", "rates": [{"celsius": 150, "log10_per_second": {"r²SCAN+rVV10": 2.4, "HSE06-D3(BJ)": 1.9, "rev-vdW-DF2": 2.2, "RPBE": null, "ωB97M-V": 1.8}, "spread_in_decades": 0.6}, {"celsius": 250, "log10_per_second": {"r²SCAN+rVV10": 4.2, "HSE06-D3(BJ)": 3.8, "rev-vdW-DF2": 4.1, "RPBE": null, "ωB97M-V": 3.7}, "spread_in_decades": 0.5}, {"celsius": 350, "log10_per_second": {"r²SCAN+rVV10": 5.4, "HSE06-D3(BJ)": 5.1, "rev-vdW-DF2": 5.3, "RPBE": null, "ωB97M-V": 5.0}, "spread_in_decades": 0.4}]}]}, "notes": ["The potential also found a route to the products apart with no saddle, whose top it puts at +0.4 eV, so the gas may be able to leave without crossing this one."], "states": {"about": "All of these are r²SCAN+rVV10's, unless a key names another method. An atom's number is its place in the cell, and a bonded neighbour is any atom within about 1.3 times the sum of the covalent radii, which at a saddle can be a mere contact. Energies count from the surface before the step, with any arriving gas far away. An imaginary wavenumber is from DFT's curvature along a direction that the optimiser's model gave, so its size is a lower limit. A slab's gap and edges are those of the whole thin slab at its k-points, surface states and underside included, so they aren't the material's own. Those points omit Γ, so they can overstate even the slab's gap, and serve only to compare states. Where a molecule has no bound empty level, its LUMO is a state of its box. The dipole is the whole cell's, and is positive where its positive end is on top.", "in_order": [{"state": "the surface before the step", "is": "a minimum", "lengths_Å": {"F156–Ti144": 1.75}, "bonded_neighbours_Å": {"Ti144": "F156 1.75, F150 1.99, O138 1.93, O137 1.93, O131 1.97, O118 2.07", "F156": "Ti144 1.75"}, "bader_charges_e": {"Ti144": 2.42, "F156": -0.57}, "gap_eV": {"r²SCAN+rVV10": 2.98, "HSE06-D3(BJ)": 4.13}, "band_edges_from_the_vacuum_eV": {"r²SCAN+rVV10": {"highest_filled": -9.61, "lowest_empty": -6.63}, "HSE06-D3(BJ)": {"highest_filled": -10.48, "lowest_empty": -6.35}}, "dipole_e_Å": -0.02}, {"state": "the arriving gas", "is": "a molecule of TiCl₄", "lengths_Å": {"Ti157–Cl161": 2.17}, "bonded_neighbours_Å": {"Ti157": "Cl158 2.17, Cl161 2.17, Cl160 2.17, Cl159 2.17", "Cl161": "Ti157 2.17"}, "bader_charges_e": {"Ti157": 2.03, "Cl161": -0.51}, "homo_lumo_gap_eV": {"r²SCAN+rVV10": 4.07, "HSE06-D3(BJ)": 5.11}}, {"state": "the adsorbed complex", "is": "a minimum off the path, the lowest that was found with the gas whole, which may lie at another site", "energy_eV": -0.39, "lengths_Å": {"Ti157–Cl161": 2.17, "Cl159–F147": 3.25, "Cl160–F147": 3.29}, "bonded_neighbours_Å": {"F147": "Ti126 1.98, Ti140 1.98", "Ti157": "Cl161 2.17, Cl158 2.17, Cl160 2.18, Cl159 2.18", "Cl159": "Ti157 2.18", "Cl160": "Ti157 2.18", "Cl161": "Ti157 2.17"}, "bader_charges_e": {"F147": -0.71, "Ti157": 2.03, "Cl159": -0.5, "Cl160": -0.5, "Cl161": -0.49, "sum over the atoms from the gas": 0.04}, "gap_eV": {"r²SCAN+rVV10": 2.09, "HSE06-D3(BJ)": 2.97}, "dipole_e_Å": 0.04}, {"state": "the path's start", "is": "a minimum", "energy_eV": -0.35, "lengths_Å": {"Cl161–Ti144": 4.1, "Ti157–F156": 2.96, "Ti157–Cl161": 2.18, "F156–Ti144": 1.76}}, {"state": "the saddle", "is": "a saddle", "energy_eV": 0.37, "lengths_Å": {"Cl161–Ti144": 2.34, "Ti157–F156": 1.81, "Ti157–Cl161": 2.76, "F156–Ti144": 2.6}, "angles_deg": {"Ti157–Cl161–Ti144": 101, "F156–Ti144–Cl161": 66, "Cl161–Ti157–F156": 68, "Ti144–F156–Ti157": 125}, "imaginary_wavenumber_per_cm": 75, "bonded_neighbours_Å": {"Ti144": "O138 1.92, O137 1.93, O118 2.01, O131 2.03, F150 2.04, Cl161 2.34", "F156": "Ti157 1.81", "Ti157": "F156 1.81, Cl159 2.18, Cl158 2.18, Cl160 2.18, Cl161 2.76", "Cl161": "Ti144 2.34, Ti157 2.76"}, "bader_charges_e": {"Ti144": 2.34, "F156": -0.69, "Ti157": 2.13, "Cl161": -0.52}, "gap_eV": {"r²SCAN+rVV10": 1.88, "HSE06-D3(BJ)": 2.77}, "dipole_e_Å": 0.01}, {"state": "the path's end", "is": "a minimum", "energy_eV": -0.43, "lengths_Å": {"Cl161–Ti144": 2.19, "Ti157–F156": 1.75, "Ti157–Cl161": 4.07, "F156–Ti144": 4.56}, "bonded_neighbours_Å": {"Ti144": "O137 1.93, O138 1.93, O131 1.97, O118 2.09, F150 2.00, Cl161 2.19", "F156": "Ti157 1.75", "Ti157": "F156 1.75, Cl160 2.17, Cl158 2.18, Cl159 2.19", "Cl161": "Ti144 2.19"}, "bader_charges_e": {"Ti144": 2.32, "F156": -0.61, "Ti157": 2.14, "Cl161": -0.45}, "gap_eV": {"r²SCAN+rVV10": 1.97, "HSE06-D3(BJ)": 2.88}, "dipole_e_Å": 0.0}, {"state": "the surface after the step", "is": "a minimum", "lengths_Å": {"Cl161–Ti144": 2.19}, "bonded_neighbours_Å": {"Ti144": "O138 1.93, O137 1.93, O131 1.96, O118 2.08, F150 1.99, Cl161 2.19", "Cl161": "Ti144 2.19"}, "bader_charges_e": {"Ti144": 2.32, "Cl161": -0.46}, "gap_eV": {"r²SCAN+rVV10": 2.68, "HSE06-D3(BJ)": 3.64}, "band_edges_from_the_vacuum_eV": {"r²SCAN+rVV10": {"highest_filled": -9.23, "lowest_empty": -6.55}, "HSE06-D3(BJ)": {"highest_filled": -9.9, "lowest_empty": -6.26}}, "dipole_e_Å": 0.04}, {"state": "the leaving gas", "is": "a molecule of TiCl₃F", "lengths_Å": {"Ti157–F156": 1.74}, "bonded_neighbours_Å": {"F156": "Ti157 1.74", "Ti157": "F156 1.74, Cl158 2.18, Cl159 2.18, Cl160 2.18"}, "bader_charges_e": {"F156": -0.59, "Ti157": 2.13}, "homo_lumo_gap_eV": {"r²SCAN+rVV10": 4.17, "HSE06-D3(BJ)": 5.21}}]}, "structures": {"about": "Positions in Å of the reacting groups and the atoms that hold them, with the vacuum along +z. The minima and saddles are r²SCAN+rVV10's. The slab is periodic in its plane, so two bonded atoms may be printed a cell apart.", "the path's start": "O118 7.53 7.32 17.61; O131 7.54 4.39 18.49; O137 9.43 5.89 19.01; O138 5.65 5.88 19.06; Ti144 7.54 6.18 19.30; F150 7.57 8.08 19.90; F156 7.59 5.75 21.00; Ti157 6.66 6.16 23.78; Cl158 5.95 4.21 23.14; Cl159 5.99 6.43 25.83; Cl160 8.83 6.29 23.80; Cl161 5.77 7.78 22.62", "the saddle": "O118 7.48 7.31 17.68; O131 7.53 4.45 18.45; O137 9.38 5.87 19.20; O138 5.64 5.87 19.04; Ti144 7.50 6.25 19.38; F150 7.94 8.20 19.83; F156 7.82 4.23 20.98; Ti157 7.39 4.21 22.74; Cl158 8.03 2.17 23.18; Cl159 5.29 4.15 23.28; Cl160 8.62 5.38 24.11; Cl161 6.83 6.65 21.59", "the path's end": "O118 7.55 7.32 17.62; O131 7.54 4.38 18.51; O137 9.42 5.89 19.04; O138 5.66 5.89 19.02; Ti144 7.54 6.16 19.35; F150 7.53 8.08 19.91; F156 7.44 2.38 21.90; Ti157 6.31 2.15 23.22; Cl158 6.36 0.11 23.99; Cl159 4.28 2.83 22.78; Cl160 7.05 3.43 24.81; Cl161 7.52 5.61 21.47"}, "run_times": ["search for a molecule's low forms with the learned potential OrbMol-v2, 2 runs (5 atoms): 14 to 16 s each on 8 vCPUs (AMD EPYC).", "search for the step's paths with the learned potential PET-MAD and D3(BJ) (161 atoms): 10,504 s on 16 vCPUs (AMD EPYC).", "r²SCAN+rVV10 relaxation, with the learned potential PET-MAD choosing the steps, 8 runs (156 to 161 atoms): 172 to 397 s each on 16 vCPUs (AMD EPYC, Intel Xeon).", "r²SCAN+rVV10 single point, with a search for lower electronic states, 11 runs (156 to 161 atoms): 338 to 881 s each on 16 vCPUs (AMD EPYC, Intel Xeon).", "r²SCAN+rVV10 relaxation of a molecule in the DFT code, with the learned potential PET-MAD choosing the steps, 3 runs (5 atoms): 20 to 23 s each on 8 vCPUs (AMD EPYC).", "r²SCAN+rVV10 single point of a molecule in the DFT code, with a search for lower electronic states, 5 runs (5 atoms): 30 to 44 s each on 8 vCPUs (AMD EPYC).", "r²SCAN+rVV10 search for saddles and their ends in the DFT code, with the learned potential PET-MAD choosing the steps (161 atoms): 4,022 s on 16 vCPUs (AMD EPYC).", "rev-vdW-DF2 single point of a molecule in the DFT code, with a search for lower electronic states, 4 runs (5 atoms): 15 to 27 s each on 8 vCPUs (AMD EPYC).", "RPBE single point of a molecule in the DFT code, with a search for lower electronic states, 4 runs (5 atoms): 8 to 14 s each on 8 vCPUs (AMD EPYC).", "HSE06-D3(BJ) single point of a molecule in the DFT code, with a search for lower electronic states, 2 runs (5 atoms): 21 to 23 s each on 8 vCPUs (AMD EPYC).", "ωB97M-V single point of a molecule in the DFT code, with a search for lower electronic states, 2 runs (5 atoms): 53 to 58 s each on 8 vCPUs (AMD EPYC).", "rev-vdW-DF2 single point, with a search for lower electronic states, 3 runs (156 atoms): 165 to 301 s each on 16 vCPUs (AMD EPYC, Intel Xeon).", "RPBE single point, with a search for lower electronic states, 3 runs (156 atoms): 154 to 280 s each on 16 vCPUs (AMD EPYC, Intel Xeon).", "HSE06-D3(BJ) single point, with a search for lower electronic states, 3 runs (156 atoms): 40 to 48 s each on one H200.", "ωB97M-V single point, with a search for lower electronic states, 3 runs (156 atoms): 124 to 149 s each on one H200.", "rev-vdW-DF2 single points on 4 structures in the DFT code, with a search for lower electronic states (161 atoms): 913 s on 16 vCPUs (AMD EPYC).", "RPBE single points on 4 structures in the DFT code, with a search for lower electronic states (161 atoms): 841 s on 16 vCPUs (AMD EPYC).", "HSE06-D3(BJ) single points on 4 structures in the DFT code, with a search for lower electronic states (161 atoms): 189 s on one H100.", "ωB97M-V single points on 4 structures in the DFT code, with a search for lower electronic states (161 atoms): 597 s on one H100.", "r²SCAN+rVV10 force constants by finite differences in the DFT code, 5 runs (156 to 161 atoms): 1,597 to 7,130 s each on 16 vCPUs (AMD EPYC, Intel Xeon).", "r²SCAN+rVV10 force constants by finite differences in the DFT code, 2 runs (5 atoms): 84 to 97 s each on 8 vCPUs (AMD EPYC).", "search for bound states with the learned potential PET-MAD and D3(BJ) (161 atoms): 397 s on 16 vCPUs (AMD EPYC).", "search for low forms with the learned potential PET-MAD and D3(BJ) (156 atoms): 1,284 s on 16 vCPUs (AMD EPYC).", "r²SCAN+rVV10 relaxation of a molecule in the DFT code, with the learned potential OrbMol-v2 choosing the steps, 2 runs (5 atoms): 15 to 17 s each on 16 vCPUs (AMD EPYC).", "HSE06-D3(BJ) single point of a molecule in the DFT code, with a search for lower electronic states (5 atoms): 10 s on one H100.", "ωB97M-V single point of a molecule in the DFT code, with a search for lower electronic states, 2 runs (5 atoms): 13 to 16 s each on one H200.", "HSE06-D3(BJ) single point of a molecule in the DFT code, with a search for lower electronic states (5 atoms): 14 s on one H200."]}